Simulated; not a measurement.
{"material": "amorphous Si₆₁Al₃₉ oxynitride with 47% N", "family": "silicate glasses and oxynitrides", "design": {"base": "Si", "second": "Al", "second_percent": 39, "third": null, "third_percent": 0, "fourth": null, "fourth_percent": 0, "nitrogen": 47}, "nominal_atomic_percent": {"Al": 15.84, "N": 27.91, "O": 31.47, "Si": 24.78}, "method": "One cell of this glass, which learned potentials quenched from the melt and DFT then relaxed. One cell's values scatter about the glass's. Springs kept the hot anions from pairing. So fast a quench leaves more disorder than a real glass has, and the composition may really crystallise or unmix. VASP then calculated the cells in r²SCAN+rVV10 at one k-point, without spin. A cell counts as relaxed if no force is over 0.15 eV/Å. A learned potential proposes how the ions follow a strain or a field, and directions in which it slides are pinned. That can leave one cell's modulus a fifth too high. The moduli are Voigt's averages, an upper bound. Neighbours are counted within 1.32 times the cation's usual distance to its three nearest anions, and their means are over the cations. The mean bond length averages each kind of bond's median. The formation energy is from the elements' crystals and molecules, whose runs had their own cutoff and k-meshes, with no correction. The electrons' responses are plain r²SCAN's. The spectrum is of independent electrons on a finer mesh, with the empty bands raised by HSE06's shift. Tauc's line is fitted where α is 30,000 to 200,000 per cm, and no gap is given where it ends well below the cells' lowest transitions. The index is at 633 nm, from ε∞ in a finite field, with that spectrum's dispersion.", "check_against_measurements": {"summary": "Against measurements on dense films and bulk glasses of oxides and oxynitrides, this method's mean error, and its root-mean-square error in a change, were: density 1% low and 5% (45 cases); Young's modulus 18% low and 21% (29 cases); index 1% high and 3% (34 cases); dielectric constant κ 3% low and 37% (76 cases); Tauc gap 13% low and 23% (31 cases, and 1 with no value). Over amorphous materials of all sorts, they were 1% high and 2% for 50 bond lengths, and 1% high and 13% for 53 coordination numbers. No formation energy or thermal conductivity was compared.", "properties": {"density": {"bar": "met", "least_change_taken_as_resolved": "12%"}, "Young's modulus": {"bar": "missed, with an error in a change of 21% (23% among films), against a bar of 11% and 64% for predicting no change", "least_change_taken_as_resolved": "26%"}, "refractive index": {"bar": "missed, with an error in a change of 4.1% among films, against a bar of 3.5% and 19% for predicting no change", "least_change_taken_as_resolved": "7%"}, "dielectric constant κ": {"bar": "missed, with an error in a change of 37% (45% among films), against a bar of 15% and 90% for predicting no change", "least_change_taken_as_resolved": "57%"}, "Tauc gap": {"bar": "missed, with an error in a change of 23%, against a bar of 9% and 39% for predicting no change", "least_change_taken_as_resolved": "26%"}, "mean bond length": {"bar": "missed, with an error in a change of 2.7% among films, against a bar of 2% and 22% for predicting no change", "least_change_taken_as_resolved": "4%"}, "mean coordination number": {"bar": "missed, with an error in a change of 13% (15% among films), against a bar of 10% and 69% for predicting no change", "least_change_taken_as_resolved": "17%"}}}, "atoms_in_the_cell": {"Al": 16, "N": 28, "O": 32, "Si": 25}, "density_g_per_cm3": 2.961, "youngs_modulus_gpa": 178.784, "mean_coordination": 4.122, "mean_bond_length_angstrom": 1.75, "formation_energy_ev_per_atom": -2.112, "static_dielectric_constant": 9.132, "refractive_index": 1.818, "tauc_gap_ev": 4.966, "bulk_modulus_gpa": 108.594, "shear_modulus_gpa": 72.937, "electronic_dielectric_constant": 3.233, "hse06_gap_between_levels_at_gamma_ev": 4.394, "failures": [], "structure_from_the_learned_potential": {"cubic_cell_side_angstrom": 10.474, "positions_angstrom": {"Al": [[7.445, 0.695, 5.809], [2.013, 6.009, 0.269], [1.904, 6.51, 5.974], [3.656, 3.812, 7.018], [3.23, 9.418, 0.969], [6.077, 5.683, 3.195], [7.805, 8.147, 4.373], [1.094, 10.186, 9.848], [7.078, 3.996, 0.908], [7.64, 1.242, 8.762], [4.312, 1.615, 5.288], [0.97, 1.983, 7.897], [4.818, 6.732, 5.828], [0.596, 3.426, 4.883], [3.562, 4.683, 4.16], [0.431, 1.778, 2.082]], "N": [[4.006, 0.562, 0.614], [0.581, 5.63, 9.701], [4.565, 6.43, 3.96], [0.569, 9.966, 3.955], [8.51, 8.891, 2.418], [3.12, 8.773, 2.681], [2.335, 8.78, 9.945], [1.709, 4.896, 4.524], [2.917, 0.315, 5.23], [8.344, 1.961, 10.298], [6.69, 0.392, 1.286], [9.303, 4.145, 5.315], [8.707, 7.07, 0.358], [0.594, 5.847, 7.017], [6.457, 5.591, 1.449], [3.733, 5.399, 0.093], [7.437, 2.865, 2.279], [6.047, 8.669, 3.33], [8.279, 9.952, 4.818], [2.236, 8.211, 6.854], [6.35, 6.074, 9.355], [10.235, 3.26, 8.549], [8.703, 6.127, 8.2], [5.86, 1.125, 9.09], [9.112, 7.138, 5.509], [3.953, 9.791, 7.747], [9.34, 0.91, 2.351], [1.178, 2.18, 3.65]], "O": [[7.462, 2.324, 5.008], [4.005, 1.993, 7.231], [0.528, 8.317, 1.844], [7.549, 6.345, 3.927], [7.998, 10.033, 8.359], [6.312, 6.666, 6.676], [10.026, 8.313, 7.797], [8.206, 1.85, 7.131], [4.325, 8.482, 5.313], [1.472, 0.599, 0.989], [0.142, 2.968, 0.855], [7.19, 4.244, 7.14], [9.917, 5.723, 3.242], [2.081, 1.248, 9.189], [8.646, 4.491, 10.4], [1.401, 7.348, 4.17], [5.768, 0.609, 6.349], [3.486, 5.69, 6.268], [3.792, 3.332, 5.294], [0.796, 1.856, 6.08], [6.342, 8.291, 0.666], [2.021, 3.693, 7.763], [9.898, 9.372, 10.268], [3.985, 7.123, 8.603], [4.01, 4.112, 2.558], [0.107, 0.273, 8.408], [5.345, 1.654, 3.845], [2.79, 3.027, 0.549], [4.706, 4.516, 8.194], [6.089, 4.235, 4.162], [5.414, 2.998, 0.518], [1.72, 5.933, 1.93]], "Si": [[2.68, 1.5, 0.202], [1.047, 5.877, 3.353], [0.747, 4.67, 8.217], [9.521, 8.346, 1.131], [7.08, 5.775, 7.805], [1.392, 0.895, 4.721], [9.728, 6.887, 7.047], [8.956, 5.71, 4.585], [4.046, 3.978, 0.995], [6.921, 6.778, 0.368], [9.472, 9.55, 8.587], [3.059, 8.443, 8.4], [1.445, 8.698, 3.193], [4.469, 8.139, 3.628], [3.233, 9.433, 6.203], [8.024, 1.477, 1.484], [6.496, 2.764, 3.684], [9.597, 3.104, 10.105], [4.651, 5.759, 9.195], [5.518, 1.198, 0.269], [6.791, 9.257, 1.94], [9.317, 10.155, 3.496], [8.133, 3.3, 6.229], [9.366, 5.917, 9.778], [4.884, 0.734, 7.782]]}}, "structure_relaxed_by_dft": {"cubic_cell_side_angstrom": 10.456, "positions_angstrom": {"Al": [[7.433, 0.689, 5.817], [2.012, 6.019, 0.257], [1.903, 6.49, 5.944], [3.649, 3.802, 7.004], [3.242, 9.386, 0.964], [6.062, 5.676, 3.198], [7.776, 8.135, 4.386], [1.088, 10.161, 9.833], [7.054, 3.992, 0.917], [7.629, 1.237, 8.748], [4.305, 1.604, 5.281], [0.969, 1.979, 7.881], [4.802, 6.723, 5.825], [0.598, 3.415, 4.864], [3.564, 4.67, 4.156], [0.439, 1.787, 2.076]], "N": [[3.998, 0.556, 0.617], [0.574, 5.62, 9.681], [4.542, 6.415, 3.949], [0.563, 9.936, 3.967], [8.491, 8.879, 2.417], [3.116, 8.761, 2.682], [2.325, 8.738, 9.934], [1.707, 4.883, 4.511], [2.915, 0.306, 5.209], [8.351, 1.934, 10.282], [6.684, 0.395, 1.295], [9.291, 4.134, 5.285], [8.684, 7.054, 0.367], [0.599, 5.831, 6.997], [6.419, 5.583, 1.447], [3.728, 5.404, 0.088], [7.432, 2.865, 2.283], [6.038, 8.657, 3.337], [8.259, 9.93, 4.82], [2.231, 8.187, 6.837], [6.34, 6.086, 9.329], [10.21, 3.256, 8.53], [8.691, 6.126, 8.184], [5.851, 1.13, 9.081], [9.092, 7.129, 5.501], [3.936, 9.775, 7.744], [9.336, 0.908, 2.354], [1.195, 2.171, 3.641]], "O": [[7.45, 2.313, 5.001], [4.001, 1.988, 7.217], [0.527, 8.301, 1.843], [7.532, 6.341, 3.912], [7.967, 10.006, 8.325], [6.308, 6.669, 6.649], [10.021, 8.304, 7.784], [8.187, 1.851, 7.125], [4.319, 8.463, 5.311], [1.46, 0.603, 0.981], [0.136, 2.988, 0.864], [7.178, 4.249, 7.112], [9.903, 5.729, 3.226], [2.081, 1.242, 9.163], [8.602, 4.478, 10.371], [1.416, 7.329, 4.165], [5.755, 0.596, 6.339], [3.483, 5.66, 6.244], [3.78, 3.316, 5.281], [0.791, 1.842, 6.07], [6.312, 8.283, 0.677], [2.018, 3.68, 7.743], [9.874, 9.352, 10.249], [3.979, 7.101, 8.562], [4.005, 4.1, 2.557], [0.098, 0.283, 8.4], [5.335, 1.644, 3.835], [2.79, 3.026, 0.546], [4.709, 4.501, 8.176], [6.071, 4.23, 4.169], [5.412, 3.004, 0.512], [1.729, 5.935, 1.919]], "Si": [[2.677, 1.499, 0.198], [1.054, 5.863, 3.339], [0.744, 4.661, 8.2], [9.499, 8.331, 1.137], [7.072, 5.78, 7.785], [1.391, 0.886, 4.711], [9.722, 6.879, 7.033], [8.942, 5.706, 4.571], [4.042, 3.985, 0.99], [6.897, 6.77, 0.372], [9.447, 9.536, 8.565], [3.048, 8.42, 8.382], [1.445, 8.684, 3.193], [4.462, 8.122, 3.623], [3.224, 9.416, 6.193], [8.023, 1.477, 1.49], [6.483, 2.761, 3.68], [9.577, 3.101, 10.087], [4.65, 5.749, 9.173], [5.509, 1.198, 0.278], [6.781, 9.248, 1.95], [9.297, 10.135, 3.499], [8.125, 3.298, 6.212], [9.342, 5.908, 9.76], [4.875, 0.73, 7.779]]}}, "run_times": ["melt and quench on the learned potential PET-MAD-S 1.6 (with VASP's single points, to correct its pressure), 6 runs (96 to 101 atoms): 6,563 to 9,833 s each on 4 vCPUs (AMD EPYC).", "r²SCAN+rVV10 relaxation in VASP, 6 runs (96 to 101 atoms): 256 to 337 s each on 16 vCPUs (AMD EPYC).", "r²SCAN response to a field in VASP, 4 runs (96 to 101 atoms): 660 to 911 s each on 16 vCPUs (AMD EPYC).", "r²SCAN+rVV10 force constants in VASP, 4 runs (96 to 101 atoms): 387 to 627 s each on 16 vCPUs (AMD EPYC, Intel Xeon).", "r²SCAN+rVV10 elastic constants in VASP, 6 runs (96 to 101 atoms): 658 to 884 s each on 16 vCPUs (AMD EPYC).", "HSE06 levels in VASP, 4 runs (96 to 101 atoms): 81 to 591 s each on 16 vCPUs (AMD EPYC).", "r²SCAN optical spectrum in VASP, 4 runs (96 to 101 atoms): 378 to 558 s each on 16 vCPUs (AMD EPYC)."]}